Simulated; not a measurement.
{"formula": "CoNi2Pt8", "space_group": "C2/m", "property": "plasma frequency and Fermi velocity", "method": {"name": "r²SCAN", "program": "The DFT code and BoltzTraP2 26.3.1", "known_error": "In our tests on 28 metals, its plasma frequencies missed the measured ones by 13% in the median and were mostly too high, most of all in the magnets Fe and FeSn, at 1.7 and 2.6 times the measured."}, "notes": ["BoltzTraP2 interpolated the bands from 7676 irreducible k-points. The sums over the Fermi surface are at 300 K, without spin–orbit coupling. The plasma frequency is Drude's, unscreened. All electrons are taken to have one mean free path λ, which isn't calculated. Correlations that make electrons heavier are left out.", "These are the figures of the magnetic order that is given, and can change much with that order.", "The remaining notes are on the crystal's structure and ground state.", "r²SCAN puts the magnetic metals Cr, Fe and Co too low in energy beside many of their compounds, so one that has been made can seem unstable, most of all where that element is among its competing phases.", "r²SCAN can give a metal moments that are too large, or that the real one lacks, and can choose the wrong order."], "structure": {"cell": {"a": 13.816, "b": 3.875, "c": 6.113, "beta": 106.2}, "sites": [["Co", "2a", 0, 0, 0], ["Ni", "4i", 0.2745, 0, 0.3647], ["Pt", "4i", 0.0977, 0, 0.4533], ["Pt", "4i", 0.1811, 0, 0.919], ["Pt", "4i", 0.3602, 0, 0.8076], ["Pt", "4i", 0.4539, 0, 0.2705]], "relaxed_in": "r²SCAN", "starting_structure": "a calculated one from the Alexandria database"}, "values": {"plasma_frequency_eV": 3.93, "rms_fermi_velocity_1e5_m_per_s": 2.98, "resistivity_times_mean_free_path_1e-16_ohm_m2": 11.4, "lowest_plasma_frequency_eV": 3.51, "highest_plasma_frequency_eV": 4.19, "resistivity_times_mean_free_path_along_best_axis_1e-16_ohm_m2": 9.05, "resistivity_times_mean_free_path_along_worst_axis_1e-16_ohm_m2": 15.3, "spin_polarisation_of_current_percent": -3}, "ground_state": {"method": "r²SCAN", "program": "dft", "energy_above_hull_meV_per_atom": 26, "magnetic_order": "ferromagnetic"}, "notes_on_the_results": {"notes": ["The plasma frequency is 4.19 eV along b, 4.05 at 30° from the normal to the ab plane and 3.51 at 9° from [10−1], with a root mean square of 3.93.", "The resistivity times λ is 9.05 × 10⁻¹⁶ Ω m² along b, 11.3 at 26° from the normal to the ab plane and 15.3 at 6° from [10−1], with a harmonic mean of 11.4.", "The mean plasma frequency is 2.74 eV for the majority spin and 2.82 eV for the minority spin, which add in squares. In these sums the two spins have 0.34 and 0.60 states per eV and atom, with root-mean-square velocities of 3.45 and 2.68 × 10⁵ m/s. With one relaxation time, the current's spin polarisation is 3%, in favour of the minority spin."]}, "run_times": {"this_property": ["r²SCAN single point with band energies, 37 runs (11 atoms, 600 k-points, spin-polarised): from 45 s (bands at 350 k-points) to 1.9 min (bands at 320 k-points) on 16 vCPUs, summing to 39 min.", "BoltzTraP2, band interpolation and Boltzmann transport, 4 runs (11 atoms, 19 bands): from 11 s (128 irreducible k-points) to 60 s (2,799 irreducible k-points) on 4 vCPUs (AMD EPYC), summing to 1.8 min.", "BoltzTraP2, band interpolation and Boltzmann transport (11 atoms, 19 bands, 7,676 irreducible k-points): 2.9 min on 32 vCPUs (AMD EPYC).", "Together these used 12 vCPU-hours."]}}